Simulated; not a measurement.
{"formula": "C16H10O4", "space_group": "P2_1/c", "property": "effective masses", "method": {"name": "r²SCAN+rVV10 without spin–orbit coupling or phonons, as the bare bands' conductivity masses, averaged over each edge's carriers at 300 K", "program": "The DFT code and BoltzTraP2 26.3.1", "known_error": "We have no test on crystals of molecules or on bands as narrow as its electrons', whose masses depend strongly on the functional, and whose real carriers often hop as small polarons."}, "notes": ["A carrier's mass is the harmonic mean over directions.", "The distance to the next band is the least at one k-point, among the states within 0.1 eV of the edge.", "A density-of-states mass gives the effective density of states at 300 K, and can lie under the conductivity mass where a band isn't parabolic.", "Coordinates of k are in the reciprocal axes of the conventional cell."], "caution": "The crystal's structure or ground state is in some doubt; see the notes after the results.", "structure": {"cell": {"a": 10.993, "b": 5.321, "c": 10.802, "beta": 114.25}, "sites": [["C", "4e", 0.0401, 0.1012, 0.4958], ["C", "4e", 0.0547, 0.2171, 0.3893], ["C", "4e", 0.1482, 0.0869, 0.9458], ["C", "4e", 0.1854, 0.0951, 0.0834], ["C", "4e", 0.2733, 0.556, 0.6918], ["C", "4e", 0.3219, 0.5412, 0.8305], ["C", "4e", 0.4036, 0.6164, 0.2721], ["C", "4e", 0.4064, 0.7465, 0.3817], ["H", "4e", 0.0051, 0.1666, 0.2837], ["H", "4e", 0.1858, 0.5438, 0.3935], ["H", "4e", 0.2991, 0.1025, 0.3879], ["H", "4e", 0.448, 0.0561, 0.7585], ["H", "4e", 0.4613, 0.6988, 0.4871], ["O", "4e", 0.1203, 0.2141, 0.6155], ["O", "4e", 0.323, 0.7348, 0.1551]], "relaxed_in": "r²SCAN+rVV10", "starting_structure": "a measured one from the Crystallography Open Database"}, "values": {"electron_mass_mₑ": 17, "electron_masses_by_direction_mₑ": {"at 5° from the normal to the bc plane": 12, "along b": 16, "at 5° from c": 34}, "electron_density_of_states_mass_mₑ": 15, "effective_density_of_conduction_states_at_300_K_per_cm3": 1.4e+21, "conduction_bottom_at": "near k = (0.12, 0.03, −0.47)", "distance_to_the_next_conduction_band_eV": 0.0, "hole_mass_mₑ": 1.9, "hole_masses_by_direction_mₑ": {"along b": 1.4, "along c": 1.5, "normal to the bc plane": 5.0}, "hole_density_of_states_mass_mₑ": 1.8, "effective_density_of_valence_states_at_300_K_per_cm3": 6e+19, "valence_top_at": "Γ", "distance_to_the_next_valence_band_eV": 0.22}, "ground_state": {"method": "r²SCAN+rVV10", "program": "dft", "energy_above_hull_meV_per_atom": 326, "magnetic_order": "none"}, "notes_on_the_results": {"notes": ["The remaining notes are on the crystal's structure and ground state.", "In our tests on crystals of molecules, so narrow a gap in r²SCAN+rVV10 was typically 25 to 40% narrower than HSE06's, which may itself be too narrow."]}, "run_times": {"this_property": ["r²SCAN+rVV10 single point with band energies, 6 runs (60 atoms, 24 k-points): from 6 s (bands at 1 k-point) to 2.0 min (bands at 320 k-points) on 16 vCPUs, summing to 4.4 min.", "BoltzTraP2, band interpolation and Boltzmann transport (60 atoms, 4 bands, 293 irreducible k-points): 3 s on 4 vCPUs (AMD EPYC).", "Together these used 71 vCPU-minutes."]}}